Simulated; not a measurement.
{"formula": "C6H4N2S2", "space_group": "P2_12_12_1", "property": "orbital make-up of the electronic states", "method": {"name": "r²SCAN+rVV10, with Löwdin's projections of the states", "program": "our DFT code", "known_error": "In our tests on 61 crystals, our DFT code and VASP agreed within 0.05 eV on a centre and 1 point on a share nine times in ten, but another choice of orbitals often changes a share by 10 to 60% of itself, and typically moves a centre by 0.1 eV, or by 0.3 for an early metal's d and 0.7 for a metal's p."}, "notes": ["Our DFT code projects the states on free atoms' orbitals, made orthogonal by Löwdin's method, and our own script averages over energy, so counts and shares are approximate.", "A shell's centre is the mean energy of the middle 80% of its filled states, over all its element's atoms, and its marks are the means around their 10% and 90% points. Its count includes its share of the bonds, so a formally empty shell has one too.", "Energies are from the valence-band top, and states are counted down to −12 eV. A shell may have gaps between its marks, so its centre is a mean and needn't be a level. Weight in a distant band can pull a mark far out, and the centre too.", "The shares of the highest filled and the lowest empty state are means over any states that are degenerate with them. Those within 0.3 eV can differ, since a flatter band nearby can outweigh that state.", "The rest of the states lies in shells that aren't named, such as most elements' outer s, or in no orbital, as between the atoms.", "The remaining notes are on the crystal's structure and ground state.", "In a crystal of molecules, the gap in r²SCAN+rVV10 was typically 35 to 45% narrower than by G₀W₀ in our tests."], "caution": "Some of these results are doubtful; see the notes after them.", "values": {"filled_shells": {"C 2p": {"electrons_per_atom": 2.7, "centre_eV": -5.36, "lower_mark_eV": -9.8, "upper_mark_eV": -1.1}, "H 1s": {"electrons_per_atom": 0.7, "centre_eV": -6.82, "lower_mark_eV": -10.0, "upper_mark_eV": -4.1}, "N 2p": {"electrons_per_atom": 3.5, "centre_eV": -3.82, "lower_mark_eV": -9.0, "upper_mark_eV": -1.4}, "S 3p": {"electrons_per_atom": 3.8, "centre_eV": -3.79, "lower_mark_eV": -7.9, "upper_mark_eV": -1.5}}, "shares_within_0.3_eV_of_the_valence_band_top_percent": {"C 2p": 82, "S 3p": 9, "N 2p": 7, "the rest": 1}, "shares_within_0.3_eV_of_the_conduction_band_bottom_percent": {"C 2p": 61, "S 3p": 22, "N 2p": 12, "the rest": 4}, "shares_of_the_highest_filled_state_percent": {"C 2p": 84, "N 2p": 9, "S 3p": 7, "the rest": 1}, "shares_of_the_lowest_empty_state_percent": {"C 2p": 62, "S 3p": 21, "N 2p": 12, "the rest": 5}}, "structure": {"cell": {"a": 5.718, "b": 5.946, "c": 19.714}, "sites": [["C", "4a", 0.0438, 0.0655, 0.0538], ["C", "4a", 0.0335, 0.7847, 0.6958], ["C", "4a", 0.1462, 0.1531, 0.5559], ["C", "4a", 0.2225, 0.7326, 0.1032], ["C", "4a", 0.2194, 0.4644, 0.642], ["C", "4a", 0.2391, 0.2539, 0.214], ["H", "4a", -0.0275, 0.2023, 0.5398], ["H", "4a", 0.0824, 0.4168, 0.7874], ["H", "4a", 0.0707, 0.7022, 0.4616], ["H", "4a", 0.14, 0.1513, 0.2492], ["N", "4a", 0.1358, 0.4352, 0.1841], ["N", "4a", 0.2524, 0.0328, 0.0284], ["S", "4a", 0.0416, 0.3691, 0.387], ["S", "4a", 0.0556, 0.0879, 0.8618]], "relaxed_in": "r²SCAN+rVV10", "starting_structure": "a measured one from the Crystallography Open Database"}, "ground_state": {"method": "r²SCAN+rVV10", "program": "our DFT code", "energy_above_hull_meV_per_atom": 266, "magnetic_order": "none"}, "notes_on_the_results": {"notes": ["What a shell has below the lowest energy that is counted, as in the 2s bands of N, O and F, is left out, so its count can be short. That limit may run through a band here, so the marks and centres of H 1s may depend on it.", "The remaining notes are on the crystal's structure and ground state.", "Its volume ends 7% smaller and its cell's c ends 6% shorter than in the measured structure from which it began. The calculation leaves out thermal and zero-point expansion."]}, "run_times": {"this_property": ["Our DFT code, r²SCAN+rVV10 single point with density of states (56 atoms, 75 k-points, 300-point k-mesh for the density of states): 91 s on 16 vCPUs (AMD EPYC)."]}}